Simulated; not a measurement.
{"formula": "ScTa4B6", "space_group": "Cmmm", "property": "relaxed structure and formation energy", "method": {"name": "r²SCAN", "program": "dft", "known_error": "On alloys and other crystals with few anions or none in our tests, it missed measured formation enthalpies by 0.05 eV per atom and volumes by 1.5% on average. Its competing phases and elements may have used any of our builds. Put on one zero, their energies agreed within 0.13 meV per atom in nine of ten, but about one magnetic run in fifty ended in another state."}, "notes": ["A learned potential took the relaxation's first steps, and DFT finished it. No distortion of lower symmetry was looked for, except any that an order of spins or orbitals brings, so the crystal may be unstable against one.", "The values with spin–orbit coupling rest on a further run, with no atom moved. All the others leave it out.", "The hull is built from a list of measured and predicted phases of these elements, in the same method. Most of those were relaxed by a learned potential and then loosely by DFT, which in a few left the potential's cell as it was.", "In our tests the cohesive energies of 22 transition metals missed by 0.4 eV per atom on average, and a compound carries its elements' errors in proportion.", "The states at the Fermi level are averaged over about 0.1 eV.", "A label such as Ta1 counts that element's sites, in the structure's order.", "The formation energy is relative to hcp Sc (ferromagnetic in r²SCAN, unlike the real metal; the moments lower that metal by about 40 meV per Sc atom), bcc Ta and α-rhombohedral B.", "Our list of phases has no other structure of this formula, so none was compared."], "values": {"formation_energy_eV_per_atom": -0.895, "energy_above_hull_meV_per_atom": 0, "cohesive_energy_eV_per_atom": 7.53, "band_gap_eV": 0.0, "states_at_fermi_level_per_eV_per_atom": 0.17, "unenhanced_sommerfeld_coefficient_mJ_per_K2_per_mol_of_atoms": 0.4, "density_g_per_cm3": 11.63, "volume_Å3_per_atom": 10.82, "magnetic_order": "none", "formation_energy_with_spin_orbit_eV_per_atom": -0.897, "band_gap_with_spin_orbit_eV": 0.0, "states_at_fermi_level_with_spin_orbit_per_eV_per_atom": 0.17, "dimensions_of_bonding": 3, "is_polar": false, "nearest_neighbours_Å": {"B–B": 1.83, "Ta–B": 2.38, "Sc–B": 2.46}, "neighbours": {"Sc": "12 B (8 at 2.46 and 4 at 2.52 Å), 4 Ta at 3.06 Å and 4 Sc (2 at 3.14 and 2 at 3.33 Å)", "Ta1": "7 B (2 at 2.38, 4 at 2.40 and 1 at 2.55 Å), 8 Ta (4 at 2.92, 2 at 3.14 and 2 at 3.33 Å) and 2 Sc at 3.06 Å", "Ta2": "7 B (4 at 2.40, 2 at 2.44 and 1 at 2.55 Å) and 10 Ta at 2.92 to 3.33 Å", "B1": "2 B at 1.89 Å (112° apart) and 7 Ta (4 at 2.40, 2 at 2.44 and 1 at 2.55 Å)", "B2": "2 B at 1.85 Å (117° apart), 5 Ta (4 at 2.40 and 1 at 2.55 Å) and 2 Sc at 2.52 Å", "B3": "3 B (1 at 1.83 and 2 at 1.85 Å), 2 Ta at 2.38 Å and 4 Sc at 2.46 Å"}, "lowest_mixture_of_other_formulas": [{"formula": "ScTa2B4", "space_group": "Immm", "share_of_atoms": 0.636, "formation_energy_eV_per_atom": -0.898, "structure_is_from": "our own calculations"}, {"formula": "TaB", "space_group": "Cmcm", "share_of_atoms": 0.364, "formation_energy_eV_per_atom": -0.884, "structure_is_from": "the Materials Project"}], "energy_above_that_mixture_meV_per_atom": -2}, "structure": {"cell": {"a": 3.139, "b": 22.796, "c": 3.327}, "sites": [["Sc", "2a", 0, 0, 0], ["Ta", "4i", 0, 0.3849, 0], ["Ta", "4j", 0, 0.1946, 0.5], ["B", "4i", 0, 0.2731, 0], ["B", "4j", 0, 0.0828, 0.5], ["B", "4j", 0, 0.4598, 0.5]], "relaxed_in": "r²SCAN", "before_relaxation": {"source": "a calculated one, made by putting other elements into a structure from the Materials Project or the Crystallography Open Database and relaxing it with the learned potential PET-OMat", "space_group": "Cmmm", "cell": {"a": 3.141, "b": 22.914, "c": 3.342}, "sites": [["Sc", "2a", 0, 0, 0], ["Ta", "4i", 0, 0.3848, 0], ["Ta", "4j", 0, 0.1946, 0.5], ["B", "4i", 0, 0.2729, 0], ["B", "4j", 0, 0.0824, 0.5], ["B", "4j", 0, 0.4598, 0.5]]}}, "notes_on_the_results": {"notes": ["The relaxed crystal is itself among the listed phases, one built by analogy with a form of TiTa₄B₆.", "No lower state came from starting with parallel spins."]}, "run_times": {"relaxation_and_ground_state": ["The learned potential PET-MAD, first guess at the structure, which DFT may not use (11 atoms): 9 s on 4 vCPUs (Intel Xeon).", "r²SCAN single point, 2 runs (11 atoms): 10 s (432 k-points, light settings) and 12 s (100 k-points, spin-polarised) on 4 vCPUs (AMD EPYC).", "r²SCAN single point, 3 runs (11 atoms): from 8 s to 9 s (both of those: 432 k-points, spin-polarised, light settings) on 16 vCPUs (AMD EPYC), summing to 25 s.", "r²SCAN relaxation (11 atoms, 495 k-points, 6 steps): 10 s on 16 vCPUs (AMD EPYC).", "r²SCAN single point with band energies (11 atoms, 560 k-points, bands at 429 k-points): 10 s on 16 vCPUs (AMD EPYC).", "r²SCAN single point with density of states (11 atoms, 243 k-points, 1,944-point k-mesh for the density of states): 7 s on 16 vCPUs (AMD EPYC).", "r²SCAN+SOC single point with density of states (11 atoms, 243 k-points, 1,944-point k-mesh for the density of states): 25 s on 16 vCPUs (AMD EPYC).", "Together these used 23 vCPU-minutes."]}}